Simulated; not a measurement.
{"formula": "Sr2MnTaO6", "space_group": "I4/mmm", "property": "magnetic ordering temperature, exchange couplings and magnons", "method": {"name": "r²SCAN+U (U = 1.7 eV on Mn) fit to collinear orders' energies, with a classical Monte Carlo", "program": "The DFT code and UppASD 6.0.2", "known_error": "On oxides and fluorides with a U it was mostly too low, and came within a quarter of the measured ordering temperature for 7 of 9 in our first test but only 1 of 11 in a second, where it gave 0.1 to 2 times the measured one, and it was far too high for a ferromagnetic iodide."}, "notes": ["These values belong to the calculated collinear order, which may well not be the real one, and another order would have others.", "The couplings are from the energies of collinear orders, with the relaxed crystal held. 14 runs were made, in cells of up to 40 atoms. The k-meshes have 36 to 81 points.", "The model leaves out anisotropy, which can hold a collinear order against a small gain.", "The Curie–Weiss temperature is much rougher than an ordering temperature, and can have the wrong sign where couplings compete.", "A coupling's neighbours are the number of such pairs that an atom of its first site has, on average.", "With the same couplings, quantum spins S would have mean-field and Curie–Weiss temperatures (S + 1)/S times as large as these classical ones.", "With a U the couplings and magnons may still be too strong. Classical spins order too low, which can hide that in the temperature.", "The values leave out spin–orbit coupling.", "The remaining notes are on the crystal's structure and ground state.", "In our tests on oxides, the gap in r²SCAN with a U missed measured ones by 0.5 eV on average, and was about as often too wide as too narrow.", "r²SCAN+U can choose the wrong magnetic order, or give one to a crystal that really has none."], "caution": "Some of these results are doubtful; see the notes after them.", "structure": {"cell": {"a": 5.502, "c": 8.318}, "sites": [["Sr", "4d", 0, 0.5, 0.25], ["Mn", "2a", 0, 0, 0], ["Ta", "2b", 0, 0, 0.5], ["O", "4e", 0, 0, 0.2637], ["O", "8h", 0.2461, 0.2461, 0]], "relaxed_in": "r²SCAN+U (U = 1.7 eV on Mn)", "starting_structure": "a calculated one from the Materials Project"}, "values": {"neel_temperature_K": null, "mean_field_temperature_K": null, "curie_weiss_temperature_K": -57, "model_keeps_the_order": false, "magnon_bandwidth_meV": null, "mean_spins_with_what_they_induce_μB": {"Mn": 4.0}, "chief_couplings": [{"pair": "Mn–Mn", "distance_Å": 5.5, "neighbours": 4, "spins": "opposed", "J_meV": -2.04}, {"pair": "Mn–Mn", "distance_Å": 5.7, "neighbours": 8, "spins": "half opposed", "J_meV": -0.74}, {"pair": "Mn–Mn", "distance_Å": 7.78, "neighbours": 4, "spins": "parallel", "J_meV": 0.91}, {"pair": "Mn–Mn", "distance_Å": 8.32, "neighbours": 2, "spins": "parallel", "J_meV": -2.23}]}, "ground_state": {"method": "r²SCAN+U", "program": "dft", "energy_above_hull_meV_per_atom": 7, "magnetic_order": "antiferromagnetic"}, "notes_on_the_results": {"notes": ["They are fitted to E = −Σ J e·e over pairs of unit vectors, so a positive J favours parallel spins. There are 4 couplings, out to 8.3 Å, which take in those of longer bonds. The fit misses the energies by 0.08 meV per spin, where those energies span 16 meV per spin. One of the orders lies 4.4 meV per spin below the calculated order.", "All of one atom's couplings add up to: Mn +7.34 meV. In such a sum each counts as positive where it favours this order. In the model, parallel spins lie 11 meV per spin above this order, with the structure held.", "Cooled in UppASD, the model ends in another collinear order, 4.5 meV per spin below this order. That gain is 54.8% of the cooled state's energy. In that state the Mn–Mn pairs at 5.70 Å that are opposed in this order have a mean cosine of 0.00, and the Mn–Mn pairs at 8.32 Å that are parallel in this order have a mean cosine of −1.00.", "In a classical Monte Carlo (UppASD) the cooled state orders at 48 K, against 63 K in mean field. Since that state isn't the collinear order that was calculated, neither of its temperatures is given as a value.", "The remaining notes are on the crystal's structure and ground state.", "The crystal lies 7 meV per atom above another structure of this formula, one from OQMD in space group P2_1/c."]}, "run_times": {"this_property": ["r²SCAN+U single point, 4 runs (20 atoms, 72 k-points, spin-polarised): 22 to 26 s each on 4 vCPUs (AMD EPYC), summing to 96 s.", "r²SCAN+U single point, 10 runs (spin-polarised): from 11 s (20 atoms, 81 k-points) to 30 s (40 atoms, 54 k-points) on 16 vCPUs (AMD EPYC), summing to 3.2 min.", "UppASD, classical Heisenberg Monte Carlo temperature scan with the model's ground state (2 spins and 18 couplings per cell, supercells of some thousands of spins): 29 s on 16 vCPUs (Intel Xeon).", "Together these used 65 vCPU-minutes."]}}